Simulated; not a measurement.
{"formula": "Ag2Bi2NpS6", "space_group": "C2/m", "property": "effective masses", "method": {"name": "r²SCAN+rVV10 without spin–orbit coupling or phonons, as the bare bands' conductivity masses, averaged over each edge's carriers at 300 K", "program": "The DFT code and BoltzTraP2 26.3.1", "known_error": "We have no test on magnets or on bands as narrow as its electrons', whose masses depend strongly on the functional, and whose real carriers often hop as small polarons."}, "notes": ["A carrier's mass is the harmonic mean over directions.", "The distance to the next band is the least at one k-point, among the states within 0.1 eV of the edge.", "The masses are averaged over magnetic domains.", "The moments are held in their order, which a real crystal may have lost at 300 K. Another order, even of nearly the same energy, can halve or double a heavy mass.", "In reality an actinide's 5f bands are much changed by spin–orbit coupling and by correlation, which are left out, so the figures for any edge that is made of them are only a rough guide.", "The remaining notes are on the crystal's structure and ground state.", "A partly filled 5f shell has several states in r²SCAN, and a calculation can end in one that is up to 0.1 eV per atom above the lowest, with another gap and another ranking of the magnetic orders.", "The ground state's moments on neptunium are the spins alone, without the orbital moments that spin–orbit coupling brings. The real moments on neptunium, and their order, may be quite different, or they may vanish.", "r²SCAN puts the filled 5f levels of neptunium too high and the empty ones too low, so the real gap may be much wider than r²SCAN's.", "r²SCAN+rVV10 can choose the wrong magnetic order, or give one to a crystal that really has none."], "caution": "Some of these results are doubtful; see the notes after them.", "values": {"electron_mass_mₑ": 6.8, "electron_masses_by_direction_mₑ": {"along b": 5.6, "at 9° from [10−1]": 6.0, "at 14° from [101]": 10}, "electron_density_of_states_mass_mₑ": 7.8, "effective_density_of_conduction_states_at_300_K_per_cm3": 5.4e+20, "distance_to_the_next_conduction_band_of_its_spin_eV": 0.01, "hole_mass_mₑ": 0.56, "hole_masses_by_direction_mₑ": {"at 4° from [10−1]": 0.27, "along b": 0.8, "at 9° from [101]": 2.6}, "hole_density_of_states_mass_mₑ": 0.85, "effective_density_of_valence_states_at_300_K_per_cm3": 2e+19, "distance_to_the_next_valence_band_of_its_spin_eV": 0.4}, "structure": {"cell": {"a": 7.032, "b": 12.064, "c": 6.475, "beta": 109.94}, "sites": [["Ag", "4g", 0, 0.1595, 0], ["Bi", "4h", 0, 0.3319, 0.5], ["Np", "2c", 0, 0, 0.5], ["S", "4i", 0.2387, 0, 0.252], ["S", "8j", 0.2389, 0.1644, 0.7494]], "relaxed_in": "r²SCAN+rVV10", "starting_structure": "a calculated one from the Alexandria database"}, "ground_state": {"method": "r²SCAN+rVV10", "program": "dft", "energy_above_hull_meV_per_atom": 22, "magnetic_order": "antiferromagnetic", "kind_of_order_is_decided_in_this_method": false}, "notes_on_the_results": {"notes": ["The gap of these bands, 0.79 eV, is well under HSE06's, 1.54, so a light band's mass is probably too light.", "The magnetic cell is twice as large as the crystal's primitive cell. That folds the bands, so the next band can be the same one, brought from another wavevector.", "The remaining notes are on the crystal's structure and ground state.", "The crystal's relaxation moved far from the starting structure.", "The magnetic order is undecided, since the states that were compared may fill their orbitals differently.", "An earlier run with moments ended about 53 meV per atom below the ground state that is given, in a state of the electrons that the final runs didn't find again. So the crystal's energy is probably too high by about that, and the differences between its magnetic orders are in doubt."]}, "run_times": {"this_property": ["r²SCAN+rVV10 single point with band energies, 8 runs (22 atoms, 90 k-points, spin-polarised): from 4.9 min (bands at 267 k-points) to 23 min (bands at 320 k-points) on 16 vCPUs, summing to 90 min.", "BoltzTraP2, band interpolation and Boltzmann transport (22 atoms, 12 bands, 617 irreducible k-points): 42 s on 4 vCPUs (AMD EPYC).", "Together these used 24 vCPU-hours."]}}